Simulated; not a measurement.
{"formula": "BiTeO4", "space_group": "C2", "property": "point defect", "of": {"defect": "O vacancy", "site": ["O", "4c", 0.0989, 0.3019, 0.3584]}, "method": {"name": "r²SCAN supercell at one k-point, searched from several starting structures in PBEsol, corrected for its size, and set against HSE06's band edges", "program": "VASP 6.6.1, with our DFT code for the band edges and the permittivity, and pydefect 0.10.1 for the correction", "known_error": "Seven anion vacancies' levels were 0.6 eV from measured ones on average; formation energies were 0.5 eV off for Schottky and Frenkel pairs, nearly all in halides, and a like calculation of neutral oxygen vacancies was 0.8 eV off."}, "notes": ["In such a compound of Bi, HSE06's gap may be too wide as well as too narrow, and the levels' depths err with it. The edges' error also passes into the formation energies of charged states, and of those with a shallow or localised carrier.", "The remaining notes are on the crystal's structure and ground state.", "With spin–orbit coupling a gap in r²SCAN is usually too narrow, so it needn't be nearer the real one than the gap without."], "caution": "Some of these results are doubtful; see the notes after them.", "values": {"host_band_gap_eV": 3.74, "stable_charges": [2, 0], "further_charges_may_be_stable": true, "transition_levels": [{"charges": "+2/0", "above_valence_band_eV": 1.59, "below_conduction_band_eV": 2.15}], "formation_energy_with_fermi_level_at_valence_band_top_eV": {"+2": -2.34, "+1": -0.58, "0": 0.83}, "formation_energy_with_fermi_level_in_mid_gap_eV": 0.83, "growth_for_these_energies": {"favours_the_defect": "most", "chemical_potentials_from_elements_at_0_K_eV": {"O": -1.19}, "in_equilibrium_with": ["solid Bi₂O(TeO₃)₂ from the Materials Project"]}, "opposite_growth": {"chemical_potentials_from_elements_at_0_K_eV": {"O": -1.1}, "in_equilibrium_with": ["O₂ gas at 1000 K and 1 bar"], "adds_to_formation_energy_eV": 0.09}, "capture_of_a_carrier": {"charge_before": 2, "captures": "electron", "zero_phonon_line_eV": 1.98, "relaxation_energy_eV": 1.4, "mean_phonon_energy_meV": 47, "huang_rhys_factor": 29.5, "classical_barrier_to_nonradiative_capture_eV": 0.06, "emission_peak_if_radiative_eV": null, "emission_width_at_300_K_eV": null}}, "structure": {"cell": {"a": 12.788, "b": 5.608, "c": 10.306, "beta": 114.56}, "sites": [["Bi", "2a", 0, 0, 0], ["Bi", "2b", 0, 0.0673, 0.5], ["Bi", "4c", 0.2251, 0.5085, 0.0986], ["Te", "4c", -0.0006, 0.552, 0.2493], ["Te", "4c", 0.2328, 0.6301, 0.6354], ["O", "4c", 0.0685, 0.767, 0.4058], ["O", "4c", 0.0784, 0.331, 0.9065], ["O", "4c", 0.1003, 0.6675, 0.1662], ["O", "4c", 0.0989, 0.3019, 0.3584], ["O", "4c", 0.1033, 0.7924, 0.874], ["O", "4c", 0.111, 0.4527, 0.6699], ["O", "4c", 0.1833, 0.9416, 0.6541], ["O", "4c", 0.1849, 0.148, 0.1585]], "relaxed_in": "r²SCAN", "starting_structure": "a calculated one from the Alexandria database"}, "ground_state": {"method": "r²SCAN", "program": "our DFT code", "energy_above_hull_meV_per_atom": 0, "magnetic_order": "none"}, "notes_on_the_results": {"notes": ["Charges from +2 to −2 were calculated, in a supercell of 72 atoms whose images lie 10.3 Å apart. There, at one mean-value k-point, away from Γ, VASP relaxed 17 defect structures with PBEsol, and then, with r²SCAN, the best at each charge that the defect held. A relaxation stops, often at its first step in the second functional, once it is predicted to gain under 4 meV more in the first or 8 meV in the second, and that gain is counted. One that runs out of steps may have up to 50 meV left. The size correction (after Kumagai and Oba) uses a static permittivity of 24 to 67 by axis. Of three sites it is on the one that is lowest at a charge of 0, by 0.16 and 0.29 eV in PBEsol. Its other charges were started only there, and on another site its levels may differ. Of the eight sites that O has, only three were calculated.", "Aligned by the mean electrostatic potential, HSE06's valence-band top lies 0.51 eV below r²SCAN's, and its conduction-band bottom 0.27 eV above r²SCAN's, whose gap is 2.96 eV with the supercell's settings. These values leave out spin–orbit coupling, which narrows the ground state's gap by 0.18 eV. Unless it is said below, a deep level stays put while those edges move, so its depth changes by that edge's shift.", "The level (+2/0) takes more than one electron at once (negative U), and there the charge +1 lies 0.17 eV higher.", "At a charge of 0, its nearest Te (at first 1.91 Å away) moves about 0.1 Å inwards. At a charge of +2, its nearest Te (at first 1.91 Å away) moves about 0.35 Å outwards. At a charge of −2, its nearest Te (at first 1.91 Å away) moves about 0.1 Å inwards.", "At a charge of +2 the defect can capture an electron from the conduction-band bottom, which frees 1.98 eV. The atoms then move, by 4.7 amu^½ Å in mass-weighted distance, and give 1.40 eV to phonons, so the emission peaks at 0.58 eV. Of that relaxation, 0.25 eV is the correction for the cell's size, mostly for the ions' polarisation beyond it. The motion and its forces are only those within the cell. By the forces that set off that motion, the phonons' mean energy is 47 meV, and so the Huang–Rhys factor is 29. That makes the band 0.61 eV wide at half its height in the cold, and 0.71 eV at 300 K. The two states' parabolas cross 0.06 eV up, which is the classical barrier to capture without light. Any error in HSE06's gap passes into these energies. This capture is at the level (+2/+1), 1.76 eV above the valence-band top and 1.98 eV below the conduction-band bottom. That isn't among the levels above, since the state at a charge of +1 misses being stable by 0.17 eV where it comes nearest. In that state, with one unpaired electron and 74% of the atoms' spin on one Te and three O, its nearest Te (at first 1.91 Å away) moves about 0.1 Å outwards. Stiff modes rule the phonons' mean energy, so the Huang–Rhys factor is a lower bound. By these energies so much of what the capture frees goes to phonons that it would hardly give light, so its peak and width are only for information. The electron is taken from its band's edge, though by this method it first traps itself in this crystal, by 0.64 eV, which would lower the zero-phonon line by as much. In our tests in GaN, this method's emission peaks were 0.15 to 0.9 eV too low.", "At a charge of −2, but for the move of the conduction-band bottom to HSE06's, electrons are bound hardly more deeply than in the perfect crystal, if at all, and may lie on the host. So that charge isn't counted. A separate search, for the crystal's doping limits, found this defect lower, with a formation energy at the valence-band top of 11.53 eV at a charge of −4, though perhaps on another site. So a stable charge or a level may be missing or wrong here. Whether a charge more negative than 0 is stable isn't known, since that turns on an energy that this method can't give.", "These numbers aren't settled, and are only for information. With the Fermi level at the valence-band top, the formation energy came out at 4.12 eV at a charge of −1 and 6.21 eV at −2. Counted from the valence-band top, the runs put the level (0/−2) at 2.69 eV.", "O₂ is taken as no richer than at 1000 K and 1 bar, and all else is at 0 K. With the Fermi level less than 1.17 eV above the valence-band top its energy is below zero, so it would form until it had pushed the Fermi level back.", "Another form of this crystal is 4 meV per atom lower, so this one may be unstable to a distortion that this supercell can't hold.", "The remaining notes are on the crystal's structure and ground state.", "Without spin–orbit coupling, a wide gap in r²SCAN of an oxide of Bi is typically within about 10% of the measured edge of absorption."]}, "run_times": {"this_property": ["Our DFT code, r²SCAN single point (24 atoms, 30 k-points): 22 s on 4 vCPUs (AMD EPYC).", "Our DFT code, HSE06 single point with band energies (24 atoms, 30 k-points, bands at 4 k-points): 3.7 min on 16 vCPUs (AMD EPYC).", "Our DFT code, r²SCAN single point with band energies (24 atoms, 60 k-points, bands at 4 k-points): 12 s on 16 vCPUs (AMD EPYC).", "Our DFT code, r²SCAN DFPT Γ-point phonons, permittivity and Born charges with their ground state (24 atoms, 30 k-points, further k-points of its own for the field's response): 97 s on 16 vCPUs (AMD EPYC).", "pydefect, finite-size charge corrections, 18 runs: 2 to 3 s each on 4 vCPUs, summing to 44 s.", "Its runs, timed or not, include those on the perfect crystal, and any on an element, but not those behind its hull of competing phases."]}}